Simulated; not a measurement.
{"formula": "Nb4CoGa", "space_group": "P4/mcc", "property": "optical response and colour of a metal", "method": {"name": "r²SCAN", "program": "dft", "known_error": "In our tests on 21 metals, its reflectance near 633 nm missed the measured one by 4 percentage points in the median, but by 19 to 28 in copper, TiN and AuAl₂, and in an earlier test by 38 in VN."}, "notes": ["The spectrum is that of independent particles, without local fields or spin–orbit coupling. The free electrons' damping isn't calculated, but taken as 0.1 eV. The transitions between bands are smeared by 0.1 eV, and their lifetimes, which would smooth peaks and dips, are left out.", "A reflectance is a flat surface's at normal incidence, and the colour is that of its mirror reflection in daylight. They and ε are means over polarisations. The film is free-standing and has that mean ε, and the sunlight is AM1.5G. The sphere is far smaller than the wavelength, and a value for a range is a mean over photon energy.", "The lowest plasmon is taken as the first energy at which ε₁ rises through zero with an ε₂ under 2, or under 5 if that zero is sharp. The strongest peak of energy loss can lie far higher. Over 8 eV ε₁ often grazes zero, so the plasmon can be many eV wide, and another zero could have counted. Its energy hasn't been tested against measurement.", "The remaining notes are on the crystal's structure and ground state.", "r²SCAN puts the magnetic metals Cr, Fe and Co too low in energy beside many of their compounds, so one that has been made can seem unstable, most of all where that element is among its competing phases."], "structure": {"cell": {"a": 6.223, "c": 5.058}, "sites": [["Nb", "8m", 0.145, 0.3314, 0], ["Co", "2a", 0, 0, 0.25], ["Ga", "2c", 0.5, 0.5, 0.25]], "relaxed_in": "r²SCAN", "starting_structure": "a calculated one from the Alexandria database"}, "values": {"unscreened_plasma_energy_of_free_electrons_eV": 2.57, "least_unscreened_plasma_energy_over_polarisations_eV": 2.51, "polarisation_of_plasmon_and_onset": "none, as they are those of the mean ε", "lowest_plasmon_eV": 19.25, "interband_onset_eV": null, "reflectance_percent": {"450 nm": 55, "550 nm": 57, "633 nm": 61, "650 nm": 61}, "permittivity_at_633_nm": {"ε1": -0.77, "ε2": 32}, "interband_ε2": {"0.5 eV": 78, "0.75 eV": 59, "1 eV": 50, "1.25 eV": 37, "1.5 eV": 33, "2 eV": 30, "3 eV": 18, "5 eV": 11}, "plasmonic_quality_−ε1/ε2_at_633_nm": 0.02, "colour_CIELAB": {"L*": 81, "a*": 2, "b*": 3, "C*": 4}, "sunlight_absorbed_by_an_opaque_piece_percent": 40, "daylight_through_a_10_nm_film_percent": 17, "width_of_hyperbolic_range_eV": 0.0, "absorption_of_a_small_sphere_in_water_um2_per_um3": {"400 to 700 nm": 11, "700 to 1350 nm": 3.7}, "mean_interband_ε2_from_800_to_2500_nm": 49}, "ground_state": {"method": "r²SCAN", "program": "dft", "energy_above_hull_meV_per_atom": 32, "magnetic_order": "none"}, "notes_on_the_results": {"notes": ["The free electrons' plasma energy is 2.57 eV (2.6 across c and 2.5 along c). The mean ε₁ first rises through zero at 0.52 eV, but with an ε₂ of 80 that is too damped to count as a plasmon. The lowest zero that is sharp, or has little loss, is the plasmon at 19.25 eV.", "The mean ε₂ of the transitions between bands is already over 1 at 0.3 eV, the lowest energy that is looked at, so no onset is given. A clear window, in which it stays under 1 just above the plasmon, is looked for only where the plasmon lies under 5 eV.", "The absorption of a small sphere of it in water has no strong, clear peak between 0.5 and 5 eV, but rises to 47 μm² per μm³ by 5 eV. The sphere's plasmon needs ε₁ near −3.5 and a small ε₂.", "From 2.34 eV to 2.92 eV, ε₁ is negative for one polarisation and positive for another, and that is the widest of several such stretches. But to count as hyperbolic it has to be larger in size than ε₂ in both, and no such range is 0.05 eV wide. Within that stretch it comes nearest at 2.68 eV, where ε is 2.4 + 21i across c and −4.3 + 23i along c."]}, "run_times": {"this_property": ["r²SCAN single point with independent-particle optics (12 atoms, 300 k-points, 150-point k-mesh for the optics, 192 bands, k·p interpolation between the k-points): 1.7 min on 4 vCPUs (AMD EPYC)."]}}